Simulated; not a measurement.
{"formula": "K2HgBrCl3", "space_group": "R-3m", "property": "band gap", "method": {"name": "HSE06, without phonons or spin–orbit coupling, but for the values that name the coupling", "program": "dft", "known_error": "In our tests on 150 semiconductors to which it gave 1 to 4 eV, HSE06 missed the measured gap by 0.3 eV on average, and was up to about 1 eV too narrow in ionic ones."}, "notes": ["The change that spin–orbit coupling makes to the gap is from HSE06 made self-consistent with it.", "In our tests on 16 gaps under 4 eV, HSE06 with the coupling was 0.2 eV narrower than measured on average, and it can be 1 eV narrower in an ionic crystal."], "values": {"band_gap_eV": 3.87, "gap_type": "direct", "valence_top_at": "Γ", "conduction_bottom_at": "Γ", "least_direct_gap_eV": 3.87, "band_gap_with_spin_orbit_eV": 3.75, "least_direct_gap_with_spin_orbit_eV": 3.75}, "structure": {"cell": {"a": 8.505, "c": 21.884}, "sites": [["K", "3a", 0, 0, 0], ["K", "9d", 0.5, 0, 0.5], ["Hg", "6c", 0, 0, 0.3814], ["Br", "6c", 0, 0, 0.2612], ["Cl", "18h", 0.163, 0.837, 0.582]], "relaxed_in": "r²SCAN+rVV10", "starting_structure": "a calculated one from the Alexandria database"}, "ground_state": {"method": "r²SCAN+rVV10", "program": "dft", "energy_above_hull_meV_per_atom": 74, "band_gap_eV": 3.0, "band_gap_with_spin_orbit_eV": 2.89, "magnetic_order": "none"}, "run_times": {"this_property": ["HSE06 single point with band energies (14 atoms, 3×3×3 k-mesh, bands at 3 k-points): 16 s on 16 vCPUs (AMD EPYC).", "HSE06 single point (14 atoms, 2×2×2 k-mesh): 6 s on 16 vCPUs (AMD EPYC).", "HSE06+SOC single point (14 atoms, 2×2×2 k-mesh): 38 s on 16 vCPUs (Intel Xeon).", "Together these used 16 vCPU-minutes."]}}